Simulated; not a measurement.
{"formula": "Ba3F8", "space_group": "Cm", "property": "surface energy and band edges", "of": {"face": "(1 0 0)", "terminations": ["2 F, with F at 0.58 Å and 2 F at 0.79 Å beneath it as cut", "2 F, with F at 0.58 Å and Ba at 1.11 Å beneath it as cut"]}, "method": {"name": "r²SCAN on a slab, with HSE06 for the band edges that are marked so", "program": "dft", "known_error": "We haven't tested such a face's values against measurement."}, "notes": ["The slab was started in the crystal's magnetic order, and no other was tried at the face.", "The moments are sizes, for each element's outermost atoms, however deep those lie. Each is within a sphere whose radius is about 0.4 of its atom's shortest bond, so a change in that bond at the face changes the value by that alone.", "The slab's two sides differ, so its energy and stress are their means, and any pair of numbers is in the order of the terminations.", "The slab's atoms weren't shaken in DFT, so any distortion that orders the orbitals at the face may have been missed. In our tests with a U on six faces whose ions have a choice of orbitals, shaking lowered two surface energies, by 12 and 23%.", "The slab is bare and stoichiometric. A learned potential (PET-OMat) chose its cut and starting positions, from which r²SCAN relaxed it, with its middle held. A reconstruction may have been missed.", "The remaining notes are on the crystal's structure and ground state.", "Where the moments lie on non-metals, the gap in r²SCAN can be far narrower than a hybrid functional's.", "r²SCAN can choose the wrong magnetic order, or give one to a crystal that really has none."], "caution": "Some of these results are doubtful; see the notes after them.", "values": {"mean_surface_energy_J_per_m2": 0.28, "ionisation_energy_eV": null, "electron_affinity_eV": null, "mean_tensile_surface_stress_averaged_over_directions_N_per_m": 0.0, "outer_atoms_move_out_from_slab_middle_A": [{"F": -0.07}, {"F": 0.01}], "moment_within_spheres_of_topmost_atoms_μB": [{"F": 0.47}, {"F": 0.48}], "their_moment_within_spheres_in_the_crystal_μB": [{"F": 0.47}, {"F": 0.01}]}, "structure": {"cell": {"a": 7.738, "b": 11.626, "c": 4.328, "beta": 94.58}, "sites": [["Ba", "2a", 0, 0, 0], ["Ba", "4b", 0.0308, 0.3181, 0.4941], ["F", "2a", 0.4301, 0, 0.1047], ["F", "2a", 0.6386, 0, 0.8808], ["F", "4b", 0.1124, 0.2192, 0.0089], ["F", "4b", 0.2144, 0.0832, 0.5301], ["F", "4b", 0.3554, 0.3732, 0.4862]], "relaxed_in": "r²SCAN", "starting_structure": "a calculated one from the Alexandria database", "slab": {"atoms": 55, "thickness_A": 19.3, "surface_cell": {"a": 4.33, "b": 11.63, "gamma": 90.0}}}, "ground_state": {"method": "r²SCAN", "program": "dft", "energy_above_hull_meV_per_atom": 74, "magnetic_order": "ferromagnetic", "kind_of_order_is_decided_in_this_method": false}, "notes_on_the_results": {"notes": ["Those differ slightly, which adds to the error of any difference between the runs, and can by itself fail a check.", "Once relaxed, the slab seems to have an electric field inside, which tilts its levels from one face to the other. So its levels are unreliable, and aren't given as values.", "Relaxing forms new F–F bonds of 1.94 Å.", "It moves F atoms by up to 1.0 Å, so the values are of a face that has rearranged, and may no longer end as it was cut.", "The cut breaks 9.9 Ba–F (2.59 to 2.80 Å) bonds per nm², besides 2.0 Ba–F (3.32 Å) contacts, for the two new faces together.", "Another cut of this face, which the learned potential puts about as low or lower, wasn't calculated to the end or failed a check.", "The remaining notes are on the crystal's structure and ground state.", "The magnetic order is undecided, since the lowest states are too close to rank with confidence."]}, "run_times": {"this_property": ["The learned potential PET-OMat, first guess at the structure, which DFT may not use (11 atoms): 8 s on 4 vCPUs (AMD EPYC).", "The learned potential PET-OMat, screening and relaxations of candidate slabs, 3 runs (at most 96 atoms): from 1.8 min (1 face) to 11 min (14 faces) on 16 vCPUs (AMD EPYC), summing to 15 min.", "r²SCAN single point, 21 runs (spin-polarised): from 22 s (11 atoms, 189 k-points) to 19 min (55 atoms, 65 k-points, cell with vacuum) on 16 vCPUs, summing to 86 min.", "r²SCAN single point, 2 runs (11 atoms, spin-polarised): 33 s (60 k-points) and 40 s (70 k-points) on 4 vCPUs (Intel Xeon).", "r²SCAN relaxation in a fixed cell, 5 runs (spin-polarised, cell with vacuum): from 78 s (22 atoms, 12 k-points, 11 steps) to 11 min (33 atoms, 54 k-points, 12 steps) on 16 vCPUs, summing to 20 min.", "r²SCAN relaxation in a fixed cell, 2 runs (spin-polarised, cell with vacuum): 25 min (44 atoms, 4 k-points, 16 steps) and 29 min (55 atoms, 12 k-points, 7 steps) on 16 vCPUs (Intel Xeon).", "r²SCAN single point with band energies, 2 runs (spin-polarised, cell with vacuum): 93 s (55 atoms, 21 k-points, bands at 21 k-points) and 7.7 min (66 atoms, 16 k-points, bands at 20 k-points) on 16 vCPUs.", "r²SCAN single point with band energies (11 atoms, 45 k-points, bands at 1 k-point, spin-polarised): 20 s on 4 vCPUs (Intel Xeon).", "HSE06 single point with band energies (11 atoms, 45 k-points, bands at 6 k-points, spin-polarised): 55 s on 16 vCPUs (AMD EPYC).", "HSE06 single point, 3 runs (spin-polarised, cell with vacuum): from 1.7 min (22 atoms, 15 k-points) to 5.5 min (33 atoms, 8 k-points) on 16 vCPUs, summing to 9.8 min.", "Together these used 52 vCPU-hours.", "These runs were for 5 cuts of its faces together."]}}